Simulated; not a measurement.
{"formula": "Mn2Pt3Cu3", "space_group": "Pmmm", "property": "relaxed structure and formation energy", "method": {"name": "r²SCAN", "program": "our DFT code", "known_error": "On magnetic metals in our tests, it missed measured formation enthalpies by 0.08 eV per atom and volumes by 2% on average. Its competing phases and elements may have used any of our builds. Put on one zero, their energies agreed within 0.13 meV per atom in nine of ten, but about one magnetic run in fifty ended in another state."}, "notes": ["A learned potential took the relaxation's first steps, and DFT finished it. No distortion of lower symmetry was looked for, except any that an order of spins or orbitals brings, so the crystal may be unstable against one.", "The values with spin–orbit coupling rest on a further run, with no atom moved and the spins started along c. All the others leave it out. In our tests on six compounds, our DFT code and VASP differed by 0.01 eV per atom on average in the coupling's effect on the formation energy.", "The hull is built from a list of measured and predicted phases of these elements, in the same method. Most of those were relaxed by a learned potential and then loosely by DFT, which in a few left the potential's cell as it was.", "In our tests the cohesive energies of 22 transition metals missed by 0.4 eV per atom on average, and a compound carries its elements' errors in proportion.", "The states at the Fermi level are averaged over about 0.1 eV.", "A label such as Pt1 counts that element's sites, in the structure's order.", "The formation energy is relative to antiferromagnetic δ-Mn (lower in r²SCAN than its usual form), fcc Pt and fcc Cu.", "Our list of phases has no other structure of this formula, so none was compared.", "r²SCAN can give a metal moments that are too large, or that the real one lacks, and can choose the wrong order."], "caution": "Some of these results are doubtful; see the notes after them.", "structure": {"cell": {"a": 3.888, "b": 3.88, "c": 7.282}, "sites": [["Mn", "2q", 0, 0, 0.2518], ["Pt", "1b", 0.5, 0, 0], ["Pt", "1d", 0.5, 0, 0.5], ["Pt", "1e", 0, 0.5, 0], ["Cu", "1g", 0, 0.5, 0.5], ["Cu", "2t", 0.5, 0.5, 0.2546]], "relaxed_in": "r²SCAN", "before_relaxation": {"source": "a calculated one from the Alexandria database", "space_group": "Pmmm", "cell": {"a": 3.913, "b": 3.935, "c": 7.297}, "sites": [["Mn", "2q", 0, 0, 0.2507], ["Pt", "1b", 0.5, 0, 0], ["Pt", "1d", 0.5, 0, 0.5], ["Pt", "1e", 0, 0.5, 0], ["Cu", "1g", 0, 0.5, 0.5], ["Cu", "2t", 0.5, 0.5, 0.254]]}}, "values": {"formation_energy_eV_per_atom": -0.407, "energy_above_hull_meV_per_atom": 53, "cohesive_energy_eV_per_atom": 4.8, "band_gap_eV": 0.0, "states_at_fermi_level_per_eV_per_atom": 0.26, "unenhanced_sommerfeld_coefficient_mJ_per_K2_per_mol_of_atoms": 0.6, "density_g_per_cm3": 13.39, "volume_Å3_per_atom": 13.73, "magnetic_order": "antiferromagnetic", "kind_of_order_is_decided_in_this_method": false, "net_moment_μB_per_formula_unit": 0.0, "formation_energy_with_spin_orbit_eV_per_atom": -0.39, "band_gap_with_spin_orbit_eV": 0.0, "states_at_fermi_level_with_spin_orbit_per_eV_per_atom": 0.27, "dimensions_of_bonding": 3, "is_polar": false, "nearest_neighbours_Å": {"Cu–Cu": 2.64, "Pt–Cu": 2.64, "Mn–Cu": 2.65, "Mn–Pt": 2.65}, "neighbours": {"Mn": "6 Cu (2 at 2.65 and 4 at 2.75 Å) and 6 Pt (2 at 2.65 and 4 at 2.67 Å) [cuboctahedron]", "Pt1": "4 Mn at 2.67 Å, 4 Cu at 2.68 Å and 4 Pt at 2.75 Å [cuboctahedron]", "Pt2": "8 Cu (4 at 2.64 and 4 at 2.75 Å) and 4 Mn at 2.65 Å [cuboctahedron]", "Pt3": "4 Mn at 2.67 Å, 4 Cu at 2.69 Å and 4 Pt at 2.75 Å [cuboctahedron]", "Cu1": "4 Cu at 2.64 Å, 4 Mn at 2.65 Å and 4 Pt at 2.75 Å [cuboctahedron]", "Cu2": "6 Pt (2 at 2.64, 2 at 2.68 and 2 at 2.69 Å), 2 Cu at 2.64 Å and 4 Mn at 2.75 Å [cuboctahedron]"}, "shortest_distances_of_other_pairs_Å": {"Mn–Mn": 3.61}, "lowest_mixture_of_other_formulas": [{"formula": "PtCu3", "space_group": "P4/mmm", "share_of_atoms": 0.5, "formation_energy_eV_per_atom": -0.16, "structure_is_by_analogy": true}, {"formula": "MnPt", "space_group": "P4/mmm", "share_of_atoms": 0.5, "formation_energy_eV_per_atom": -0.76, "structure_is_from": "the Materials Project"}], "energy_above_that_mixture_meV_per_atom": 53}, "notes_on_the_results": {"notes": ["The magnetic order is undecided, since the lowest states are too close to rank with confidence.", "Its electrons could fill whole bands, but these overlap the next by at least 1.48 eV."]}, "run_times": {"relaxation_and_ground_state": ["The learned potential PET-OMat, first guess at the structure, which DFT may not use (8 atoms): 9 s on 4 vCPUs (Intel Xeon).", "Our DFT code, r²SCAN single point, 7 runs (8 atoms, spin-polarised): from 11 s (90 k-points) to 27 s (392 k-points, light settings) on 4 vCPUs, summing to 2.4 min.", "Our DFT code, r²SCAN single point, 19 runs (spin-polarised): from 10 s (16 atoms, 200 k-points, light settings) to 31 s (16 atoms, 400 k-points) on 16 vCPUs (AMD EPYC), summing to 5.2 min.", "Our DFT code, r²SCAN relaxation, 5 runs (spin-polarised): from 13 s (8 atoms, 392 k-points, 4 steps) to 60 s (16 atoms, 400 k-points, 4 steps) on 16 vCPUs (AMD EPYC), summing to 2.5 min.", "Our DFT code, r²SCAN relaxation, 2 runs (8 atoms, spin-polarised): 4.0 min (392 k-points, 5 steps) and 6.4 min (800 k-points, 4 steps) on 16 vCPUs (AMD EPYC).", "Our DFT code, r²SCAN single point, 2 runs (8 atoms, spin-polarised): 2.1 min (810 k-points) and 2.3 min (800 k-points) on 16 vCPUs (AMD EPYC).", "Our DFT code, r²SCAN single point with band energies (16 atoms, 400 k-points, bands at 202 k-points, spin-polarised): 56 s on 16 vCPUs (AMD EPYC).", "Our DFT code, r²SCAN single point with density of states (16 atoms, 80 k-points, 640-point k-mesh for the density of states, spin-polarised): 23 s on 16 vCPUs (AMD EPYC).", "Our DFT code, r²SCAN+SOC single point with density of states (16 atoms, 80 k-points, 640-point k-mesh for the density of states): 91 s on 16 vCPUs (AMD EPYC).", "Together these used 6.9 vCPU-hours."]}}